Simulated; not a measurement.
{"formula": "AgPF6", "space_group": "Fm-3m", "property": "orbital make-up of the electronic states", "method": {"name": "r²SCAN, with Löwdin's projections of the states", "program": "our DFT code", "known_error": "In our tests on 61 crystals, our DFT code and VASP agreed within 0.05 eV on a centre and 1 point on a share nine times in ten, but another choice of orbitals often changes a share by 10 to 60% of itself, and typically moves a centre by 0.1 eV, or by 0.3 for an early metal's d and 0.7 for a metal's p."}, "notes": ["Our DFT code projects the states on free atoms' orbitals, made orthogonal by Löwdin's method, and our own script averages over energy, so counts and shares are approximate.", "A shell's centre is the mean energy of the middle 80% of its filled states, over all its element's atoms, and its marks are the means around their 10% and 90% points. Its count includes its share of the bonds, so a formally empty shell has one too.", "What a shell has below the lowest energy that is counted, as in the 2s bands of N, O and F, is left out, so its count can be short.", "Energies are from the valence-band top, and states are counted down to −12 eV. A shell may have gaps between its marks, so its centre is a mean and needn't be a level. Weight in a distant band can pull a mark far out, and the centre too.", "The shares of the highest filled and the lowest empty state are means over any states that are degenerate with them. Those within 0.3 eV can differ, since a flatter band nearby can outweigh that state.", "The remaining notes are on the crystal's structure and ground state.", "r²SCAN puts Cu's and Ag's filled d levels too high, so such a compound's gap is typically 1 to 2 eV too narrow, and can close."], "caution": "Some of these results are doubtful; see the notes after them.", "values": {"filled_shells": {"Ag 4d": {"electrons_per_atom": 10.0, "centre_eV": -0.38, "lower_mark_eV": -1.0, "upper_mark_eV": -0.1}, "P 3p": {"electrons_per_atom": 0.8, "centre_eV": -7.69, "lower_mark_eV": -7.8, "upper_mark_eV": -6.7}, "F 2p": {"electrons_per_atom": 5.6, "centre_eV": -4.42, "lower_mark_eV": -7.9, "upper_mark_eV": -2.4}}, "shares_within_0.3_eV_of_the_valence_band_top_percent": {"Ag 4d": 92, "F 2p": 5, "the rest": 2}, "shares_within_0.3_eV_of_the_conduction_band_bottom_percent": {"F 2p": 2, "P 3p": 1, "the rest": 97}, "shares_of_the_highest_filled_state_percent": {"Ag 4d": 91, "F 2p": 8, "the rest": 1}, "shares_of_the_lowest_empty_state_percent": {"F 2p": 1, "the rest": 99}}, "structure": {"cell": {"a": 8.142}, "sites": [["Ag", "4a", 0, 0, 0], ["P", "4b", 0.5, 0.5, 0.5], ["F", "24e", 0.3014, 0, 0]], "relaxed_in": "r²SCAN", "starting_structure": "a calculated one from the Materials Project"}, "ground_state": {"method": "r²SCAN", "program": "our DFT code", "energy_above_hull_meV_per_atom": 34, "magnetic_order": "none"}, "notes_on_the_results": {"notes": ["The rest of the states lies in shells that aren't named, such as most elements' outer s, or in no orbital, as between the atoms. At the conduction-band bottom it is so large that the named shells are a poor description. Most metals' empty p shells aren't projected on, so their neighbours' counts and shares take in part of that weight.", "The remaining notes are on the crystal's structure and ground state.", "The crystal lies 34 meV per atom above another structure of this formula, one from Alexandria in space group R-3."]}, "run_times": {"this_property": ["Our DFT code, r²SCAN single point with density of states (8 atoms, 6×6×6 k-mesh, 12×12×12 k-mesh for the density of states): 11 s on 4 vCPUs (AMD EPYC)."]}}